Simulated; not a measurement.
{"formula": "Pd2TiIn", "space_group": "P6_3/mmc", "property": "electric field gradients and quadrupole couplings", "method": {"name": "r²SCAN", "program": "our DFT code", "known_error": "In our tests on 74 crystals, 83 quadrupole couplings of various elements lay typically 10% from the measured ones, and within 25% four times in five, though small ones can be far off."}, "notes": ["The gradients are for atoms at rest. Vzz is the tensor's principal value of largest size. A coupling is the size of eQVzz/h, for the isotope's tabulated quadrupole moment Q (Stone, IAEA, INDC(NDS)-0833, 2021).", "Spin–orbit coupling is left out, which can move the gradients at and beside In. In our tests it moved some heavy elements' by next to nothing, and Bi's in Bi₂Se₃ by over half.", "The gradient at Pd is what is left of large parts that cancel. In our repeats of gradients over 0.3 × 10²¹ V/m² that passed our other checks, our DFT code's and VASP's sizes differed by over a quarter at 3 of 36 sites of Pd and 12 of 55 of Pt."], "caution": "Some of these results are doubtful; see the notes after them.", "values": {"sites": {"Pd": {"Vzz_1e21_V_per_m2": -4.85, "asymmetry": 0.0, "isotope": "105Pd", "quadrupole_coupling_size_MHz": 77.4, "highest_NQR_line_MHz": 23.2}, "Ti": {"Vzz_1e21_V_per_m2": 9.27, "asymmetry": 0.0, "isotope": "49Ti", "quadrupole_coupling_size_MHz": 55.3, "highest_NQR_line_MHz": 11.9}, "In": {"Vzz_1e21_V_per_m2": -9.7, "asymmetry": 0.0, "Vzz_axis": "along c (towards a neighbouring Pd)", "isotope": "115In", "quadrupole_coupling_size_MHz": 181, "highest_NQR_line_MHz": 30.2}}}, "structure": {"cell": {"a": 4.395, "c": 8.264}, "sites": [["Pd", "4f", "1/3", "2/3", 0.585], ["Ti", "2a", 0, 0, 0], ["In", "2c", "1/3", "2/3", 0.25]], "relaxed_in": "r²SCAN", "starting_structure": "a calculated one from the Open Quantum Materials Database"}, "ground_state": {"method": "r²SCAN", "program": "our DFT code", "energy_above_hull_meV_per_atom": 62, "magnetic_order": "none"}, "notes_on_the_results": {"notes": ["By Löwdin's projections, In's p orbital along the axis of Vzz holds 0.94 electrons, and the two across it 0.81 each on average. These counts move charge from anions to cations, so they compare only between sites with like neighbours, and to about 0.03 electron. In our tests an imbalance of under 0.2 electron followed the gradient poorly.", "At Pd and Ti, a coarser mesh of k-points may change the gradient by up to a quarter, or by 0.04 × 10²¹ V/m² where it is small.", "The remaining notes are on the crystal's structure and ground state.", "The crystal lies 62 meV per atom above another structure of this formula, one from the Materials Project in space group Fm-3m."]}, "run_times": {"this_property": ["Our DFT code, r²SCAN single point with electric field gradients (8 atoms, 3,610 k-points): 11 s on 16 vCPUs (Intel Xeon).", "Our DFT code, r²SCAN single point with electric field gradients (8 atoms, 1,800 k-points): 35 s on 4 vCPUs (Intel Xeon).", "Our DFT code, r²SCAN single point (8 atoms, 726 k-points): 28 s on 4 vCPUs (Intel Xeon).", "Together these used 7.1 vCPU-minutes."]}}